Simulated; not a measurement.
{"formula": "SrRhBi2", "space_group": "Cmcm", "property": "electric field gradients and quadrupole couplings", "method": {"name": "r²SCAN+rVV10", "program": "dft", "known_error": "In our tests on 74 crystals, 83 quadrupole couplings of various elements lay typically 10% from the measured ones, and within 25% four times in five, though small ones can be far off."}, "notes": ["The gradients are for atoms at rest. Vzz is the tensor's principal value of largest size. A coupling is the size of eQVzz/h, for the isotope's tabulated quadrupole moment Q (Stone, IAEA, INDC(NDS)-0833, 2021, and for Bi arXiv:2503.19488). A site's number counts its element's sites in the structure's order. The gradients are calculated with harder PAW data than usual, which can change the gradients at elements other than Bi by about a tenth.", "Spin–orbit coupling is left out, which can move the gradients at and beside Bi. In our tests it moved some heavy elements' by next to nothing, and Bi's in Bi₂Se₃ by over half."], "caution": "Some of these results are doubtful; see the notes after them.", "values": {"sites": {"Sr": {"Vzz_1e21_V_per_m2": 1.63, "asymmetry": 0.16, "isotope": "87Sr", "quadrupole_coupling_size_MHz": 12.0, "highest_NQR_line_MHz": 2.0}, "Rh": {"Vzz_1e21_V_per_m2": 0.83, "asymmetry": 0.09}, "Bi1": {"Vzz_1e21_V_per_m2": 52.7, "asymmetry": 0.5, "Vzz_axis": "along c", "isotope": "209Bi", "quadrupole_coupling_size_MHz": 538, "highest_NQR_line_MHz": 87.8}, "Bi2": {"Vzz_1e21_V_per_m2": -25.6, "asymmetry": 0.63, "Vzz_axis": "along b", "isotope": "209Bi", "quadrupole_coupling_size_MHz": 261, "highest_NQR_line_MHz": 42.0}}}, "structure": {"cell": {"a": 4.737, "b": 19.08, "c": 5.002}, "sites": [["Sr", "4c", 0, 0.1097, 0.25], ["Rh", "4c", 0, 0.3155, 0.25], ["Bi", "4c", 0, 0.4527, 0.25], ["Bi", "4c", 0, 0.7457, 0.25]], "relaxed_in": "r²SCAN+rVV10", "starting_structure": "a calculated one from the Alexandria database"}, "ground_state": {"method": "r²SCAN+rVV10", "program": "dft", "energy_above_hull_meV_per_atom": 48, "magnetic_order": "none"}, "notes_on_the_results": {"notes": ["By Löwdin's projections, Bi1's p orbital along the axis of Vzz holds 0.98 electrons, and the two across it 1.22 each on average; Bi2's p orbital along the axis of Vzz holds 1.21 electrons, and the two across it 1.02 each on average. These counts move charge from anions to cations, so they compare only between sites with like neighbours, and to about 0.03 electron. In our tests such counts followed large changes of a gradient, but not always those of about 10%.", "At Sr and Rh, a coarser mesh of k-points may change the gradient by up to a quarter, or by 0.04 × 10²¹ V/m² where it is small.", "The remaining notes are on the crystal's structure and ground state.", "Another structure of this formula, one from Alexandria in space group Immm, lies 13 meV per atom below the crystal."]}, "run_times": {"this_property": ["r²SCAN+rVV10 single point with electric field gradients, 2 runs (8 atoms, 800 eV cutoff): 75 s (972 k-points) and 77 s (1,728 k-points) on 16 vCPUs (Intel Xeon).", "r²SCAN+rVV10 single point (8 atoms, 450 k-points): 21 s on 16 vCPUs (Intel Xeon).", "Together these used 46 vCPU-minutes."]}}